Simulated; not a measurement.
{"formula": "AlH4", "space_group": "P-31m", "property": "effective masses", "method": {"name": "r²SCAN+rVV10 without spin–orbit coupling or phonons, as the bare bands' conductivity masses, averaged over each edge's carriers at 300 K", "program": "The DFT code and BoltzTraP2 26.3.1", "known_error": "We have no test on bands as narrow as its holes', whose masses depend strongly on the functional, and whose real carriers often hop as small polarons, while in our tests the electrons' masses of 12 semiconductors were 8% off HSE06's."}, "notes": ["A carrier's mass is the harmonic mean over directions.", "The distance to the next band is the least at one k-point, among the states within 0.1 eV of the edge.", "Values are capped at 50 mₑ. A heavier mass is only rough, and the interpolation's noise can make it far too light.", "Coordinates of k are in the reciprocal axes of the conventional cell.", "The remaining notes are on the crystal's structure and ground state.", "The gap in r²SCAN+rVV10 is typically 20 to 30% too narrow, by our tests."], "structure": {"cell": {"a": 4.506, "c": 6.713}, "sites": [["Al", "2c", "1/3", "2/3", 0], ["H", "2e", 0, 0, 0.4445], ["H", "6k", 0.358, 0, 0.1425]], "relaxed_in": "r²SCAN+rVV10", "starting_structure": "a calculated one from the Alexandria database"}, "values": {"electron_mass_mₑ": 0.5, "electron_masses_by_direction_mₑ": {"in the ab plane": 0.33, "along c": "over 50"}, "electron_density_of_states_mass_mₑ": 1.3, "effective_density_of_conduction_states_at_300_K_per_cm3": 3.8e+19, "conduction_bottom_at": "Γ", "distance_to_the_next_conduction_band_eV": 1.58, "hole_mass_mₑ": 3.3, "hole_masses_by_direction_mₑ": {"in the ab plane": 2.6, "along c": 6.9}, "hole_density_of_states_mass_mₑ": 14, "effective_density_of_valence_states_at_300_K_per_cm3": 1.4e+21, "valence_top_at": "near k = (0.64, −0.32, 0.39)", "distance_to_the_next_valence_band_eV": 0.0}, "ground_state": {"method": "r²SCAN+rVV10", "program": "dft", "energy_above_hull_meV_per_atom": 47, "magnetic_order": "none"}, "notes_on_the_results": {"notes": ["Electrons, whose edge lies at Γ: 0.33 mₑ in the ab plane and 100 along c, with a harmonic mean of 0.50. Their density-of-states mass, with all bands and valleys, is 1.32 mₑ. At the edge's own wavevector, the next band lies 1.86 eV higher. Among the states within 0.1 eV of the edge, that vertical distance falls to about 1.58 eV.", "The remaining notes are on the crystal's structure and ground state.", "The crystal's relaxation began in space group C2/m with 10 atoms in the primitive cell, and ended within 0.03 Å of the higher symmetry of space group P-31m."]}, "run_times": {"this_property": ["r²SCAN+rVV10 single point with band energies, 5 runs (10 atoms, 75 k-points): from 4 s (bands at 130 k-points) to 8 s (bands at 320 k-points) on 16 vCPUs (Intel Xeon), summing to 29 s.", "r²SCAN+rVV10 single point with band energies (10 atoms, 75 k-points, bands at 1 k-point): 5 s on 4 vCPUs (Intel Xeon).", "BoltzTraP2, band interpolation and Boltzmann transport (10 atoms, 3 bands, 655 irreducible k-points): 9 s on 4 vCPUs (AMD EPYC).", "Together these used 8.7 vCPU-minutes."]}}